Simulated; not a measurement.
{"formula": "Sc6SiAs2S3", "space_group": "C2/m", "property": "electric field gradients and quadrupole couplings", "method": {"name": "r²SCAN", "program": "dft", "known_error": "In our tests on 74 crystals, 83 quadrupole couplings of various elements lay typically 10% from the measured ones, and within 25% four times in five, though small ones can be far off."}, "notes": ["The gradients are for atoms at rest. Vzz is the tensor's principal value of largest size. A coupling is the size of eQVzz/h, for the isotope's tabulated quadrupole moment Q (Stone, IAEA, INDC(NDS)-0833, 2021). A site's number counts its element's sites in the structure's order."], "caution": "Some of these results are doubtful; see the notes after them.", "values": {"sites": {"Sc1": {"Vzz_1e21_V_per_m2": -0.98, "asymmetry": 0.16, "isotope": "45Sc", "quadrupole_coupling_size_MHz": 5.23, "highest_NQR_line_MHz": 1.12}, "Sc2": {"Vzz_1e21_V_per_m2": 0.16, "asymmetry": 0.21, "isotope": "45Sc", "quadrupole_coupling_size_MHz": 0.868, "highest_NQR_line_MHz": 0.185}, "Sc3": {"Vzz_1e21_V_per_m2": 0.98, "asymmetry": 0.36, "isotope": "45Sc", "quadrupole_coupling_size_MHz": 5.24, "highest_NQR_line_MHz": 1.11}, "Si": {"Vzz_1e21_V_per_m2": 0.39, "asymmetry": 0.81}, "As": {"Vzz_1e21_V_per_m2": 0.43, "asymmetry": 0.52, "Vzz_axis": "at 50° to its shortest bond (to Sc)", "isotope": "75As", "quadrupole_coupling_size_MHz": 3.22, "highest_NQR_line_MHz": 1.68}, "S1": {"Vzz_1e21_V_per_m2": -0.96, "asymmetry": 0.08, "isotope": "33S", "quadrupole_coupling_size_MHz": 1.61, "highest_NQR_line_MHz": 0.805}, "S2": {"Vzz_1e21_V_per_m2": -0.88, "asymmetry": 0.06, "isotope": "33S", "quadrupole_coupling_size_MHz": 1.48, "highest_NQR_line_MHz": 0.738}}}, "structure": {"cell": {"a": 16.523, "b": 3.778, "c": 7.584, "beta": 103.41}, "sites": [["Sc", "4i", 0.1643, 0, 0.0806], ["Sc", "4i", 0.1667, 0, 0.5832], ["Sc", "4i", 0.499, 0, 0.2459], ["Si", "2a", 0, 0, 0], ["As", "4i", 0.3333, 0, 0.6664], ["S", "2c", 0, 0, 0.5], ["S", "4i", 0.3321, 0, 0.1675]], "relaxed_in": "r²SCAN", "starting_structure": "a calculated one from the Alexandria database"}, "ground_state": {"method": "r²SCAN", "program": "dft", "energy_above_hull_meV_per_atom": 18, "magnetic_order": "none"}, "notes_on_the_results": {"notes": ["At As, a coarser mesh of k-points changes the gradient by 21%.", "By Löwdin's projections, As's p orbital along the axis of Vzz holds 1.40 electrons, and the two across it 1.38 each on average. These counts move charge from anions to cations, so they compare only between sites with like neighbours, and to about 0.03 electron. In our tests an imbalance of under 0.2 electron followed the gradient poorly.", "At Sc1, Sc2, Sc3, Si, S1 and S2, a coarser mesh of k-points may change the gradient by up to a quarter, or by 0.04 × 10²¹ V/m² where it is small.", "Where the asymmetry is near 1, Vzz's sign and axis say little."]}, "run_times": {"this_property": ["r²SCAN single point with electric field gradients, 2 runs (12 atoms): 18 s (450 k-points) and 28 s (972 k-points) on 16 vCPUs (AMD EPYC).", "r²SCAN single point (12 atoms, 450 k-points): 16 s on 16 vCPUs (AMD EPYC).", "Together these used 17 vCPU-minutes."]}}